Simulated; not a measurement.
{"formula": "Rb3CrS3", "space_group": "P-1", "property": "relaxed structure and formation energy", "method": {"name": "r²SCAN+rVV10", "program": "dft"}, "notes": ["A learned potential took the relaxation's first steps, and DFT finished it. No distortion of lower symmetry was looked for, except any that an order of spins or orbitals brings, so the crystal may be unstable against one.", "The hull is built from a list of measured and predicted phases of these elements, in the same method. Most of those were relaxed by a learned potential and then loosely by DFT, which in a few left the potential's cell as it was.", "In our tests the cohesive energies of 22 transition metals missed by 0.4 eV per atom on average, and a compound carries its elements' errors in proportion.", "A label such as Rb1 counts that element's sites, in the structure's order.", "The formation energy is relative to bcc Rb, antiferromagnetic bcc Cr and orthorhombic S₈.", "Without a U, the gap in r²SCAN+rVV10 of a compound with moments on an open d shell can be several times too narrow.", "r²SCAN+rVV10 can choose the wrong magnetic order, or give one to a crystal that really has none."], "caution": "Some of these results are doubtful; see the notes after them.", "values": {"formation_energy_eV_per_atom": -1.214, "energy_above_hull_meV_per_atom": 22, "cohesive_energy_eV_per_atom": 3.42, "band_gap_eV": 0.67, "gap_is_direct": true, "least_direct_gap_eV": 0.67, "density_g_per_cm3": 3.22, "volume_Å3_per_atom": 29.83, "magnetic_order": "ferrimagnetic", "kind_of_order_is_decided_in_this_method": true, "net_moment_μB_per_formula_unit": 1.5, "dimensions_of_bonding": 3, "is_polar": false, "nearest_neighbours_Å": {"Cr–S": 2.25, "Rb–S": 3.18}, "neighbours": {"Rb1": "8 S at 3.24 to 4.12 Å, 2 Cr at 3.69 and 3.83 Å and 3 Rb (1 at 3.70, 1 at 3.86 and 1 at 3.96 Å)", "Rb2 and Rb5": "5 S at 3.32 to 3.52 Å", "Rb3": "6 S at 3.23 to 3.84 Å, 1 Cr at 3.73 Å and 2 Rb at 3.75 and 3.83 Å", "Rb4": "5 S at 3.18 to 3.43 Å", "Rb6": "7 S at 3.26 to 3.91 Å, 2 Rb at 3.74 and 3.82 Å and 2 Cr at 3.75 and 3.83 Å [1 more S at 4.31 Å]", "Cr1": "4 S at 2.25 to 2.31 Å and 1 Cr at 3.08 Å [CrS₄ tetrahedron, angles 96 to 117°]", "Cr2": "4 S at 2.25 to 2.32 Å [CrS₄ tetrahedron, angles 91 to 121°]", "S1 and S5": "2 Cr at 2.29 to 2.32 Å (84 to 89° apart) and 6 Rb at 3.18 to 3.91 Å", "S2": "1 Cr at 2.26 Å and 6 Rb (5 at 3.32 to 3.45 and 1 at 4.12 Å)", "S3 and S4": "1 Cr at 2.25 to 2.26 Å and 6 Rb at 3.20 to 3.35 Å", "S6": "1 Cr at 2.25 Å and 6 Rb at 3.33 to 3.84 Å"}, "shortest_distances_of_other_pairs_Å": {"Rb–Rb": 3.67}, "lowest_mixture_of_other_formulas": [{"formula": "RbCrS2", "space_group": "R-3m", "share_of_atoms": 0.571, "formation_energy_eV_per_atom": -1.242, "structure_is_by_analogy": true}, {"formula": "Rb2S", "space_group": "Fm-3m", "share_of_atoms": 0.429, "formation_energy_eV_per_atom": -1.227, "structure_is_from": "the Materials Project"}], "energy_above_that_mixture_meV_per_atom": 22}, "structure": {"cell": {"a": 7.153, "b": 9.324, "c": 12.571, "alpha": 85.84, "beta": 88.59, "gamma": 87.85}, "sites": [["Rb", "2i", 0.0872, 0.478, 0.138], ["Rb", "2i", 0.1481, 0.8481, 0.7159], ["Rb", "2i", 0.231, 0.1063, 0.9324], ["Rb", "2i", 0.3116, 0.1133, 0.4377], ["Rb", "2i", 0.3136, 0.8355, 0.2158], ["Rb", "2i", 0.4111, 0.4777, 0.6413], ["Cr", "2i", 0.0491, 0.6478, 0.4464], ["Cr", "2i", 0.4419, 0.6563, 0.9424], ["S", "2i", 0.1053, 0.4193, 0.3952], ["S", "2i", 0.1086, 0.2036, 0.6728], ["S", "2i", 0.1602, 0.7625, 0.9766], ["S", "2i", 0.3119, 0.762, 0.4784], ["S", "2i", 0.4128, 0.4224, 0.9003], ["S", "2i", 0.425, 0.1791, 0.1727]], "relaxed_in": "r²SCAN+rVV10", "before_relaxation": {"source": "a calculated one from the Alexandria database", "space_group": "P2_1/c", "cell": {"a": 9.085, "b": 7.912, "c": 12.904, "beta": 97.86}, "sites": [["Rb", "4e", 0.0748, 0.1407, 0.1352], ["Rb", "4e", 0.3251, 0.7181, 0.7915], ["Rb", "4e", 0.3931, 0.2269, 0.9244], ["Cr", "4e", 0.154, 0.5731, 0.0464], ["S", "4e", 0.0711, 0.0596, 0.3889], ["S", "4e", 0.2444, 0.6628, 0.525], ["S", "4e", 0.3409, 0.0617, 0.648]]}}, "notes_on_the_results": {"notes": ["The crystal's relaxation moved far from the starting structure.", "The crystal's relaxation began in space group P2_1/c with 28 atoms in the primitive cell, and didn't keep that symmetry.", "Through its 4 S, each Cr shares an edge with 1 Cr. That count leaves out Rb.", "Another structure of this formula, one from Alexandria in space group P2_1/c, is level with the crystal, and has nearly the same volume.", "Against the structure on which the magnetic orders were first compared, the lowest one's relaxation strains the crystal by up to 2.8% and shifts atoms by up to 0.21 Å.", "The band gap is direct, at the zone-boundary point k = (0, 0.5, 0.5). Both edges of the gap belong to the majority spin. Here k is in the reciprocal axes of the conventional cell."], "on_the_method": {"known_error": "On compounds with a large volume per atom in our tests, it missed measured formation enthalpies by 0.06 eV per atom and volumes by 1.7% on average. Its competing phases and elements may have used any of our builds. Put on one zero, their energies agreed within 0.13 meV per atom in nine of ten, but about one magnetic run in fifty ended in another state."}}, "run_times": {"relaxation_and_ground_state": ["The learned potential PET-OMat, first guess at the structure, which DFT may not use (28 atoms): 11 s on 4 vCPUs (AMD EPYC).", "r²SCAN+rVV10 single point, 33 runs: from 9 s (28 atoms, 24 k-points, light settings) to 2.6 min (28 atoms, 64 k-points, spin-polarised) on 16 vCPUs (Intel Xeon), summing to 27 min.", "r²SCAN+rVV10 relaxation, 7 runs (spin-polarised): from 28 s (28 atoms, 24 k-points, 2 steps) to 3.4 min (56 atoms, 12 k-points, 8 steps) on 16 vCPUs (Intel Xeon), summing to 11 min.", "r²SCAN+rVV10 single point with band energies, 2 runs (28 atoms, 64 k-points, spin-polarised): 2.8 min (bands at 14 k-points) and 7.0 min (bands at 106 k-points) on 16 vCPUs (Intel Xeon).", "Together these used 13 vCPU-hours."]}}